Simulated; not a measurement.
{"formula": "ZnO", "space_group": "R3m", "property": "electronic permittivity and Born charges", "method": {"name": "HSE06 perturbation theory, with the ions held, on the structure from r²SCAN", "program": "dft", "known_error": "In our tests of HSE06 on 19 crystals without moments, the electronic permittivity was typically 2% from the measured one, and at worst 35% too low."}, "notes": ["The indices and the reflectance, at normal incidence, hold well below the gap and above the vibrations, and the polarisability is by Clausius and Mossotti's relation. A single permittivity is a mean over directions, and the single index and the reflectance follow from the mean electronic permittivity. The principal indices are listed lowest first, and the birefringence is their spread.", "Tensors have x along a and y in the plane of a and b, and a Born tensor is that of the atom at its site's listed position, with a row for each direction of the field. An element's sites are numbered in the structure's order.", "The structure's stability wasn't tested in HSE06.", "The remaining notes are on the crystal's structure and ground state.", "The gap of an oxide of Zn, Cd, In or tetravalent Sn in r²SCAN is often half the real one."], "caution": "Some of these results are doubtful; see the notes after them.", "values": {"electronic_permittivity": 3.76, "refractive_index": 1.94, "principal_refractive_indices": [1.937, 1.937, 1.944], "birefringence": 0.008, "reflectance_below_the_gap": 0.102, "electronic_polarisability_Å3_per_formula_unit": 2.7, "electronic_permittivity_tensor": [[3.75, 0, 0], [0, 3.75, 0], [0, 0, 3.78]], "born_charges_e": [{"site": "Zn1", "mean": 2.09}, {"site": "Zn2", "mean": 2.08, "tensor": [[2.07, 0, 0], [0, 2.07, 0], [0, 0, 2.12]]}, {"site": "Zn3", "mean": 2.09, "tensor": [[2.09, 0, 0], [0, 2.09, 0], [0, 0, 2.07]]}, {"site": "Zn4", "mean": 2.09, "tensor": [[2.07, 0, 0], [0, 2.07, 0], [0, 0, 2.13]]}, {"site": "O1", "mean": -2.09, "tensor": [[-2.08, 0, 0], [0, -2.08, 0], [0, 0, -2.12]]}, {"site": "O2", "mean": -2.08, "tensor": [[-2.08, 0, 0], [0, -2.08, 0], [0, 0, -2.09]]}, {"site": "O3", "mean": -2.09, "tensor": [[-2.07, 0, 0], [0, -2.07, 0], [0, 0, -2.12]]}, {"site": "O4", "mean": -2.09}]}, "measured": ["Measured on ZnO (wurtzite, P63mc): electronic permittivity 3.75.", "Measured on ZnO (P63mc): electronic permittivity 3.7 (optical frequencies).", "Measured on ZnO (P63mc): refractive index 2.008 (298 K).", "Measured on ZnO (wurtzite, P63mc): refractive index 2.029 (300 K, one of two principal indices).", "Measured on ZnO (zincite, P63mc): refractive index 2.013 (at 589 nm).", "Measured on ZnO (hexagonal, P63mc): size of the birefringence 0.016 (at 589 nm).", "Measured on ZnO (zincite, P63mc): size of the birefringence 0.016 (at 589 nm, natural crystal, 99.63% ZnO)."], "structure": {"cell": {"a": 3.226, "c": 31.421}, "sites": [["Zn", "3a", 0, 0, 0], ["Zn", "3a", 0, 0, 0.1666], ["Zn", "3a", 0, 0, 0.4167], ["Zn", "3a", 0, 0, 0.5832], ["O", "3a", 0, 0, 0.0629], ["O", "3a", 0, 0, 0.2294], ["O", "3a", 0, 0, 0.4795], ["O", "3a", 0, 0, 0.6461]], "relaxed_in": "r²SCAN", "starting_structure": "a calculated one from the Open Quantum Materials Database"}, "ground_state": {"method": "r²SCAN", "program": "dft", "energy_above_hull_meV_per_atom": 0, "magnetic_order": "none"}, "notes_on_the_results": {"notes": ["Where the gap without exact exchange is narrow or closed, as it is here, HSE06's electronic permittivity can be far off."]}, "run_times": {"this_property": ["HSE06 single point (8 atoms, 100 k-points): 8 s on 16 vCPUs (AMD EPYC).", "HSE06 DFPT permittivity and Born charges with their ground state (8 atoms, 100 k-points, further k-points of its own for the field's response): 66 s on 16 vCPUs (AMD EPYC).", "Together these used 20 vCPU-minutes."]}}